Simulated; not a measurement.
{"formula": "YbCd", "space_group": "Pm-3m", "property": "relaxed structure and formation energy", "method": {"name": "r²SCAN", "program": "dft", "known_error": "On alloys and other crystals with few anions or none in our tests, it missed measured formation enthalpies by 0.05 eV per atom and volumes by 1.5% on average."}, "notes": ["A learned potential took the relaxation's first steps, and DFT finished it. No distortion of lower symmetry was looked for, except any that an order of spins or orbitals brings, so the crystal may be unstable against one.", "The values with spin–orbit coupling rest on a further run, with no atom moved. All the others leave it out.", "The hull is built from a list of measured and predicted phases of these elements, in the same method. Most of those were relaxed by a learned potential and then loosely by DFT, which in a few left the potential's cell as it was.", "The states at the Fermi level are averaged over about 0.1 eV.", "The formation energy is relative to fcc Yb and hcp Cd.", "Our list of phases has no other structure of this formula, so none was compared.", "r²SCAN binds trivalent Yb too weakly, by about 0.6 eV for each Yb atom beyond its usual error, and divalent YbCl₂ by 0.4, in our tests against measurement. It also puts Yb's filled 4f levels too high, which narrows the gap of a compound of divalent Yb or closes it."], "caution": "Some of these results are doubtful; see the notes after them.", "values": {"formation_energy_eV_per_atom": -0.409, "energy_above_hull_meV_per_atom": 0, "cohesive_energy_eV_per_atom": 1.96, "band_gap_eV": 0.0, "states_at_fermi_level_per_eV_per_atom": 1.05, "unenhanced_sommerfeld_coefficient_mJ_per_K2_per_mol_of_atoms": 2.47, "density_g_per_cm3": 9.04, "volume_Å3_per_atom": 26.22, "magnetic_order": "none", "formation_energy_with_spin_orbit_eV_per_atom": -0.417, "band_gap_with_spin_orbit_eV": 0.0, "states_at_fermi_level_with_spin_orbit_per_eV_per_atom": 2.1, "dimensions_of_bonding": 3, "is_polar": false, "nearest_neighbours_Å": {"Yb–Cd": 3.24}, "neighbours": {"Yb": "8 Cd at 3.24 Å and 6 Yb at 3.74 Å", "Cd": "8 Yb at 3.24 Å and 6 Cd at 3.74 Å"}, "lowest_mixture_of_other_formulas": [{"formula": "Yb3Cd2", "space_group": "P4_2/mnm", "share_of_atoms": 0.625, "formation_energy_eV_per_atom": -0.302, "structure_is_by_analogy": true}, {"formula": "YbCd2", "space_group": "P6/mmm", "share_of_atoms": 0.375, "formation_energy_eV_per_atom": -0.365, "structure_is_by_analogy": true}], "energy_above_that_mixture_meV_per_atom": -83}, "structure": {"cell": {"a": 3.743}, "sites": [["Yb", "1a", 0, 0, 0], ["Cd", "1b", 0.5, 0.5, 0.5]], "relaxed_in": "r²SCAN", "before_relaxation": {"source": "a calculated one from the Materials Project", "space_group": "Pm-3m", "cell": {"a": 3.811}, "sites": [["Yb", "1a", 0, 0, 0], ["Cd", "1b", 0.5, 0.5, 0.5]]}}, "measured": ["The measured melting point is 1069 K, by differential thermal analysis (assessed by the Alloy Phase Diagram Program)."], "notes_on_the_results": {"notes": ["The relaxed crystal is itself among the listed phases, one from the Materials Project, and the Materials Project or the COD lists a sample in its space group.", "No lower state came from starting with parallel or opposed spins. The first, coarse run had moments, which died in the relaxation.", "Spin–orbit coupling's change in the states at the Fermi level is so large that it may come from a sharp peak in the density of states, and is then unreliable."]}, "run_times": {"relaxation_and_ground_state": ["r²SCAN single point, 9 runs: from 3 s (2 atoms, 11×11×11 k-mesh, light settings) to 27 s (4 atoms, 512 k-points, spin-polarised, light settings) on 4 vCPUs (AMD EPYC), summing to 2.1 min.", "r²SCAN relaxation, 3 runs (2 atoms): from 18 s (4,000 k-points, 3 steps) to 60 s (1,458 k-points, spin-polarised, 5 steps) on 4 vCPUs (AMD EPYC), summing to 2.2 min.", "r²SCAN single point with band energies (2 atoms, 864 k-points, bands at 146 k-points): 4 s on 4 vCPUs (AMD EPYC).", "r²SCAN single point with density of states (2 atoms, 2,916 k-points): 7 s on 4 vCPUs (AMD EPYC).", "r²SCAN+SOC single point with density of states (2 atoms, 2,916 k-points): 41 s on 4 vCPUs (AMD EPYC).", "Together these used 21 vCPU-minutes."]}}